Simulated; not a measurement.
{"formula": "CaZn2BiSb", "space_group": "P3m1", "property": "band gap", "method": {"name": "HSE06, without phonons or spin–orbit coupling, but for the values that name the coupling", "program": "dft", "known_error": "In our tests HSE06 closed several narrow gaps, of up to 0.3 eV, and an optical one of 0.75 eV. A zero can also be false where the real crystal has a lower symmetry."}, "values": {"band_gap_eV": 0.0, "band_gap_with_spin_orbit_eV": 0.0}, "structure": {"cell": {"a": 4.481, "c": 7.468}, "sites": [["Ca", "1a", 0, 0, 0], ["Zn", "1b", "1/3", "2/3", 0.3602], ["Zn", "1c", "2/3", "1/3", 0.62], ["Bi", "1b", "1/3", "2/3", 0.7413], ["Sb", "1c", "2/3", "1/3", 0.2523]], "relaxed_in": "r²SCAN+rVV10", "starting_structure": "a calculated one from the Open Quantum Materials Database"}, "ground_state": {"method": "r²SCAN+rVV10", "program": "dft", "energy_above_hull_meV_per_atom": 42, "band_gap_eV": 0.0, "band_gap_with_spin_orbit_eV": 0.0, "magnetic_order": "none"}, "notes_on_the_results": {"notes": ["The bands touch, cross or nearly do, so any gap is under 0.05 eV.", "The band edges aren't followed once the gap has closed, so how far the bands overlap or have crossed is unknown.", "When HSE06 is made self-consistent with spin–orbit coupling, any gap is still under 0.05 eV."]}, "run_times": {"this_property": ["HSE06 single point with band energies (5 atoms, 144 k-points, bands at 2 k-points): 25 s on 16 vCPUs (AMD EPYC).", "HSE06+SOC single point with band energies (5 atoms, 144 k-points, bands at 2 k-points): 2.7 min on 16 vCPUs (AMD EPYC).", "Together these used 50 vCPU-minutes."]}}